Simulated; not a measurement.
{"formula": "TlAuCl3", "space_group": "C2/m", "property": "band gap under pressure", "method": {"name": "r²SCAN+rVV10, from cells of slightly less and more volume with the shape and atoms relaxed, at 0 K", "program": "dft", "known_error": "In our tests of r²SCAN on nine mostly stiff crystals without moments, the gap's dE/d ln V was on average 1.0 eV from the measured one and its dE/dP 7 meV per GPa, though a soft crystal's error per GPa can be many times that."}, "notes": ["The slopes leave out spin–orbit coupling, which can change them."], "caution": "Some of these results are doubtful; see the notes after them.", "values": {"gap_slope_with_pressure_meV_per_GPa": null, "gap_slope_with_log_volume_eV": null, "least_direct_gap_slope_with_log_volume_eV": null, "hydrostatic_bulk_modulus_GPa": null}, "structure": {"cell": {"a": 11.693, "b": 6.636, "c": 7.014, "beta": 92.12}, "sites": [["Tl", "4i", 0.3484, 0, 0.2749], ["Au", "2a", 0, 0, 0], ["Au", "2c", 0, 0, 0.5], ["Cl", "4i", 0.1831, 0, 0.6248], ["Cl", "8j", 0.1196, 0.2455, 0.1259]], "relaxed_in": "r²SCAN+rVV10", "starting_structure": "a calculated one from the Alexandria database"}, "ground_state": {"method": "r²SCAN+rVV10", "program": "dft", "energy_above_hull_meV_per_atom": 25, "band_gap_eV": 0.93, "band_gap_with_spin_orbit_eV": 0.83, "magnetic_order": "none"}, "notes_on_the_results": {"notes": ["Under pressure the cell has a strain that costs next to nothing, so no slope is given.", "Its elastic constants didn't settle whether the structure is mechanically stable, and these results are for it with its symmetry kept.", "The remaining notes are on the crystal's structure and ground state.", "The crystal's relaxation began in space group P-1 with 10 atoms in the primitive cell, and ended within 0.03 Å of the higher symmetry of space group C2/m.", "Another structure of this formula, one built by analogy with a form of KAuCl₃, in space group P2_1/c, lies 18 meV per atom below the crystal.", "In our tests on compounds of Rh, Ir, Pd, Pt or Au with oxygen or a halogen, so narrow a gap in r²SCAN+rVV10 was typically 45 to 65% narrower than HSE06's, which may itself be too wide."]}, "run_times": {"this_property": ["r²SCAN+rVV10 relaxation in a fixed cell, 7 runs (10 atoms, 168 k-points): from 17 s (1 step) to 37 s (4 steps) on 16 vCPUs (Intel Xeon), summing to 3.4 min."]}}